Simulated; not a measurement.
{"formula": "Sr3ScAl2O8", "space_group": "C2/c", "property": "effective masses", "method": {"name": "r²SCAN without spin–orbit coupling or phonons, as the bare bands' conductivity masses, averaged over each edge's carriers at 300 K", "program": "The DFT code and BoltzTraP2 26.3.1"}, "notes": ["A carrier's mass is the harmonic mean over directions.", "The distance to the next band is the least at one k-point, among the states within 0.1 eV of the edge.", "A density-of-states mass is that of one band with both spins which would hold as many carriers.", "The moments are held in their order, which a real crystal may have lost at 300 K. Another order, even of nearly the same energy, can halve or double a heavy mass.", "Coordinates of k are in the reciprocal axes of the conventional cell.", "The remaining notes are on the crystal's structure and ground state.", "Where the moments lie on non-metals, the gap in r²SCAN can be far narrower than a hybrid functional's.", "r²SCAN can choose the wrong magnetic order, or give one to a crystal that really has none."], "caution": "Some of these results are doubtful; see the notes after them.", "structure": {"cell": {"a": 17.096, "b": 5.617, "c": 9.734, "beta": 124.39}, "sites": [["Sr", "4e", 0, 0.6862, 0.25], ["Sr", "8f", 0.1697, 0.2292, 0.2505], ["Sc", "4c", 0.25, 0.25, 0], ["Al", "8f", 0.1139, 0.2457, 0.524], ["O", "8f", 0.0054, 0.3314, 0.0748], ["O", "8f", 0.134, 0.0311, 0.9648], ["O", "8f", 0.1702, 0.4588, 0.4773], ["O", "8f", 0.176, 0.2423, 0.7414]], "relaxed_in": "r²SCAN", "starting_structure": "a calculated one from the Alexandria database"}, "values": {"electron_mass_mₑ": 3.9, "electron_masses_by_direction_mₑ": {"at 8° from c": 2.2, "along b": 4.7, "at 8° from the normal to the bc plane": 10}, "electron_density_of_states_mass_mₑ": 3.3, "effective_density_of_conduction_states_at_300_K_per_cm3": 1.5e+20, "conduction_bottom_at": "near k = (0.01, 0.36, −0.02)", "distance_to_the_next_conduction_band_of_its_spin_eV": 0.13, "distance_to_the_conduction_bottom_of_the_other_spin_eV": 3.86, "hole_mass_mₑ": 2.2, "hole_masses_by_direction_mₑ": {"along c": 1.5, "along b": 1.6, "normal to the bc plane": 15}, "hole_density_of_states_mass_mₑ": 2.1, "effective_density_of_valence_states_at_300_K_per_cm3": 7.7e+19, "valence_top_at": "Γ", "distance_to_the_next_valence_band_of_its_spin_eV": 0.06, "distance_to_the_valence_top_of_the_other_spin_eV": 0.03}, "ground_state": {"method": "r²SCAN", "program": "dft", "energy_above_hull_meV_per_atom": 60, "magnetic_order": "ferromagnetic", "kind_of_order_is_decided_in_this_method": false}, "notes_on_the_results": {"notes": ["The gap of these bands, 1.01 eV, is well under HSE06's, 2.23, so their edges may be other states than the real ones, or have other shapes.", "The remaining notes are on the crystal's structure and ground state.", "The crystal's relaxation began in space group P-3m1 with 14 atoms in the primitive cell, and didn't keep that symmetry.", "The magnetic order is undecided, since the lowest states are too close to rank with confidence.", "The gap depends on the order: in r²SCAN and on the same k-points, another state, with opposed spins and no net moment, has a gap that is 0.05 eV wider."], "on_the_method": {"known_error": "We have no test on magnets or on bands as narrow as its electrons', whose masses depend strongly on the functional, and whose real carriers often hop as small polarons."}}, "run_times": {"this_property": ["r²SCAN single point with band energies, 6 runs (28 atoms, 112 k-points, spin-polarised): from 25 s (bands at 1 k-point) to 1.7 min (bands at 320 k-points) on 16 vCPUs (AMD EPYC), summing to 6.4 min.", "BoltzTraP2, band interpolation and Boltzmann transport (28 atoms, 18 bands, 439 irreducible k-points): 11 s on 4 vCPUs (AMD EPYC).", "Together these used 1.7 vCPU-hours."]}}